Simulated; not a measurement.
{"formula": "NaGaS3", "space_group": "P2_1", "property": "spin–orbit splittings at the band edges", "method": {"name": "r²SCAN with spin–orbit coupling", "program": "dft", "known_error": "In our tests on 11 semiconductors with no atom heavier than tellurium, r²SCAN's split-off energies were typically 5% under the measured ones (in Carrier and Wei, arXiv:cond-mat/0403409), while its gaps are usually too narrow, and its spin splittings have had only one test against measurement (Sakano et al., arXiv:1205.3005)."}, "notes": ["The bands, and so the gap, were made self-consistent with spin–orbit coupling, with no atom moved.", "Coordinates of k are in the reciprocal axes of the conventional cell.", "The remaining notes are on the crystal's structure and ground state.", "The gap in r²SCAN is typically 20 to 30% too narrow, by our tests."], "values": {"r²SCAN_gap_without_the_coupling_eV": 2.26, "r²SCAN_gap_with_the_coupling_eV": 2.25, "valence_top_at": "zone-boundary point k = (0.5, 0, 0)", "conduction_bottom_at": "near k = (0.31, 0, −0.17)", "valence_spin_splitting_meV": 0, "valence_spin_splitting_coefficient_α_eV_Å": 0.09, "conduction_spin_splitting_meV": 2}, "structure": {"cell": {"a": 4.927, "b": 6.56, "c": 7.477, "beta": 107.22}, "sites": [["Na", "2a", 0.2259, 0, 0.3028], ["Ga", "2a", 0.4294, 0.0501, 0.8533], ["S", "2a", 0.0166, 0.8876, 0.6784], ["S", "2a", 0.3219, 0.5856, 0.3641], ["S", "2a", 0.3319, 0.3877, 0.8825]], "relaxed_in": "r²SCAN", "starting_structure": "a calculated one from the Alexandria database"}, "ground_state": {"method": "r²SCAN", "program": "dft", "energy_above_hull_meV_per_atom": 68, "magnetic_order": "none"}, "notes_on_the_results": {"notes": ["Without the coupling, neither edge is a threefold level that lies clear of the other bands, so no split-off energy is given.", "Spins at the valence edge: the band's two branches lie within 1 meV of each other. Near the zone-boundary point k = (0.5, 0, 0) they part by 2αk, with a linear coefficient α of 0.09 eV Å roughly along [1 0 0] and next to nothing across it. The spins keep mostly to one axis, roughly along [3 0 1]. Their component along it makes up 97% of their squared length, with each direction of k weighted by its splitting squared. Rashba's pattern makes up 0% of the spins' squared length, with the same weights.", "Spins at the conduction edge: the band's two branches lie 1.9 meV apart. The edge is a valley away from the k-points at which time reversal makes them meet, so it has no linear coefficient."]}, "run_times": {"this_property": ["r²SCAN+SOC single point with band energies (10 atoms, 54 k-points, with a search for the band edges over many further k-points): 90 s on 16 vCPUs (Intel Xeon)."]}}